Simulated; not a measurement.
{"material": "amorphous Zr₆₉W₂₁Ta₁₀ oxide", "family": "optical oxide films and glasses", "design": {"base": "Zr", "second": "Ta", "second_percent": 10, "third": "W", "third_percent": 21, "fourth": null, "fourth_percent": 0}, "nominal_atomic_percent": {"O": 69.33, "Ta": 3.07, "W": 6.44, "Zr": 21.17}, "method": "One cell of this glass, which learned potentials quenched from the melt and DFT then relaxed. One cell's values scatter about the glass's. Springs kept the hot anions from pairing. So fast a quench leaves more disorder than a real glass has, and the composition may really crystallise or unmix. VASP then calculated the cells in r²SCAN+rVV10 at one k-point, without spin. A cell counts as relaxed if no force is over 0.15 eV/Å. A learned potential proposes how the ions follow a strain or a field, and directions in which it slides are pinned. That can leave one cell's modulus a fifth too high. The moduli are Voigt's averages, an upper bound. Neighbours are counted within 1.32 times the cation's usual distance to its three nearest anions, and their means are over the cations. The mean bond length averages each kind of bond's median. The formation energy is from the elements' crystals and molecules, whose runs had their own cutoff and k-meshes, with no correction. The electrons' responses are plain r²SCAN's. The spectrum is of independent electrons on a finer mesh, with the empty bands raised by HSE06's shift. Tauc's line is fitted where α is 30,000 to 200,000 per cm, and no gap is given where it ends well below the cells' lowest transitions. The index is at 633 nm, from ε∞ in a finite field, with that spectrum's dispersion.", "check_against_measurements": {"summary": "Against measurements on dense films and bulk glasses of oxides and oxynitrides, this method's mean error, and its root-mean-square error in a change, were: density 1% low and 5% (45 cases); Young's modulus 18% low and 21% (29 cases); index 1% high and 3% (34 cases); dielectric constant κ 3% low and 37% (76 cases); Tauc gap 13% low and 23% (31 cases, and 1 with no value). Over amorphous materials of all sorts, they were 1% high and 2% for 50 bond lengths, and 1% high and 13% for 53 coordination numbers. No formation energy or thermal conductivity was compared.", "properties": {"density": {"bar": "met", "least_change_taken_as_resolved": "12%"}, "Young's modulus": {"bar": "missed, with an error in a change of 21% (23% among films), against a bar of 11% and 64% for predicting no change", "least_change_taken_as_resolved": "26%"}, "refractive index": {"bar": "missed, with an error in a change of 4.1% among films, against a bar of 3.5% and 19% for predicting no change", "least_change_taken_as_resolved": "7%"}, "dielectric constant κ": {"bar": "missed, with an error in a change of 37% (45% among films), against a bar of 15% and 90% for predicting no change", "least_change_taken_as_resolved": "57%"}, "Tauc gap": {"bar": "missed, with an error in a change of 23%, against a bar of 9% and 39% for predicting no change", "least_change_taken_as_resolved": "26%"}, "mean bond length": {"bar": "missed, with an error in a change of 2.7% among films, against a bar of 2% and 22% for predicting no change", "least_change_taken_as_resolved": "4%"}, "mean coordination number": {"bar": "missed, with an error in a change of 13% (15% among films), against a bar of 10% and 69% for predicting no change", "least_change_taken_as_resolved": "17%"}}}, "known_limit": "In the comparison with measurements, five of nine films with much La or Zr had a calculated κ of 1.6 to 1.8 times the measured one, though two of LaLuO₃ had a third too little. So a rise in κ that comes from adding either may not be real.", "atoms_in_the_cell": {"O": 70, "Ta": 4, "W": 6, "Zr": 21}, "density_g_per_cm3": 6.162, "youngs_modulus_gpa": 123.422, "mean_coordination": 6.226, "mean_bond_length_angstrom": 2.067, "formation_energy_ev_per_atom": -3.251, "static_dielectric_constant": 21.103, "refractive_index": 2.156, "tauc_gap_ev": 4.383, "bulk_modulus_gpa": 99.81, "shear_modulus_gpa": 47.693, "electronic_dielectric_constant": 4.457, "hse06_gap_between_levels_at_gamma_ev": 4.115, "failures": [], "structure_from_the_learned_potential": {"cubic_cell_side_angstrom": 10.962, "positions_angstrom": {"O": [[2.963, 3.405, 0.302], [8.528, 2.517, 10.456], [9.934, 9.033, 9.344], [8.889, 7.305, 7.679], [6.424, 6.231, 6.706], [0.351, 8.697, 5.794], [9.556, 0.702, 1.507], [4.717, 8.305, 7.256], [2.938, 0.19, 0.455], [4.204, 6.567, 4.356], [3.307, 9.648, 5.51], [1.879, 8.523, 3.004], [0.021, 3.462, 8.554], [4.405, 2.964, 8.335], [1.985, 1.769, 9.326], [8.966, 4.997, 1.437], [6.669, 8.441, 9.492], [5.185, 4.131, 6.352], [4.066, 10.567, 9.108], [8.099, 10.725, 10.17], [9.117, 5.572, 4.249], [5.75, 4.189, 10.258], [4.882, 7.697, 2.203], [2.517, 6.988, 6.397], [7.987, 4.915, 9.312], [6.943, 2.419, 7.896], [8.36, 7.482, 0.235], [1.284, 10.711, 7.708], [9.542, 2.419, 6.48], [0.336, 0.925, 5.288], [2.092, 3.853, 3.246], [9.881, 2.668, 3.598], [0.277, 6.019, 7.092], [4.288, 2.287, 4.787], [0.218, 4.028, 5.421], [2.07, 2.264, 6.708], [7.013, 2.954, 2.006], [4.735, 7.13, 10.647], [0.915, 9.489, 0.283], [0.978, 6.374, 4.271], [10.754, 0.743, 9.707], [2.875, 4.553, 6.079], [7.328, 8.625, 2.126], [5.371, 9.559, 0.396], [8.869, 0.264, 4.318], [7.522, 2.888, 4.927], [4.456, 0.933, 6.883], [5.104, 4.19, 3.273], [6.34, 0.235, 2.516], [4.598, 5.726, 8.459], [2.151, 4.954, 9.514], [7.455, 8.985, 6.213], [10.848, 10.078, 3.111], [8.662, 4.894, 6.645], [5.535, 1.326, 10.802], [8.861, 8.141, 4.178], [1.106, 1.195, 2.623], [9.291, 0.093, 7.439], [3.941, 5.404, 1.533], [5.635, 9.091, 4.44], [6.479, 0.472, 5.104], [6.806, 6.39, 3.867], [10.34, 7.484, 2.007], [6.606, 10.786, 7.802], [6.576, 6.032, 1.359], [0.279, 3.214, 0.328], [3.694, 10.287, 2.652], [4.357, 1.883, 2.28], [2.415, 8.646, 8.95], [10.72, 6.25, 9.976]], "Ta": [[9.192, 3.851, 5.063], [3.423, 3.584, 2.164], [6.47, 7.933, 0.479], [4.848, 0.253, 1.215]], "W": [[1.274, 5.443, 5.746], [10.564, 0.981, 3.698], [5.298, 6.019, 2.939], [9.28, 0.934, 10.752], [1.328, 3.351, 9.937], [3.802, 2.672, 6.46]], "Zr": [[5.347, 10.028, 6.237], [8.528, 6.65, 2.396], [10.368, 7.917, 10.882], [8.289, 9.315, 8.277], [4.529, 8.597, 9.208], [1.956, 8.933, 6.856], [7.559, 4.066, 0.48], [9.708, 5.499, 8.465], [7.469, 9.775, 3.853], [8.068, 6.912, 5.869], [3.754, 8.613, 3.742], [6.325, 4.402, 8.168], [1.892, 10.568, 9.693], [4.387, 6.104, 6.501], [6.111, 2.092, 3.554], [10.961, 8.214, 3.892], [7.886, 1.208, 6.495], [1.711, 10.331, 1.973], [5.383, 1.229, 8.819], [0.177, 1.471, 7.439], [4.003, 5.174, 10.372]]}}, "structure_relaxed_by_dft": {"cubic_cell_side_angstrom": 10.943, "positions_angstrom": {"O": [[2.93, 3.389, 0.313], [8.514, 2.49, 10.435], [9.939, 9.008, 9.314], [8.883, 7.294, 7.661], [6.418, 6.229, 6.71], [0.346, 8.692, 5.788], [9.574, 0.697, 1.538], [4.689, 8.287, 7.262], [2.943, 0.198, 0.452], [4.192, 6.527, 4.344], [3.293, 9.644, 5.509], [1.879, 8.507, 2.988], [0.009, 3.482, 8.527], [4.362, 2.968, 8.322], [1.977, 1.779, 9.301], [8.964, 4.979, 1.454], [6.663, 8.412, 9.46], [5.192, 4.118, 6.323], [4.05, 10.559, 9.075], [8.091, 10.665, 10.188], [9.133, 5.589, 4.274], [5.769, 4.161, 10.22], [4.859, 7.665, 2.205], [2.514, 6.989, 6.346], [8.001, 4.929, 9.321], [6.926, 2.434, 7.876], [8.366, 7.457, 0.233], [1.275, 10.695, 7.694], [9.511, 2.427, 6.479], [0.311, 0.949, 5.263], [2.078, 3.894, 3.314], [9.849, 2.695, 3.574], [0.269, 6.038, 7.047], [4.265, 2.282, 4.766], [0.211, 4.017, 5.42], [2.05, 2.266, 6.697], [7.0, 2.939, 1.999], [4.751, 7.083, 10.625], [0.903, 9.504, 0.295], [0.982, 6.364, 4.236], [10.744, 0.737, 9.698], [2.875, 4.548, 6.118], [7.303, 8.606, 2.113], [5.327, 9.513, 0.358], [8.839, 0.286, 4.287], [7.503, 2.889, 4.915], [4.466, 0.95, 6.866], [5.079, 4.152, 3.27], [6.333, 0.224, 2.498], [4.588, 5.687, 8.445], [2.153, 4.959, 9.496], [7.434, 8.972, 6.202], [10.856, 10.071, 3.122], [8.607, 4.876, 6.654], [5.565, 1.316, 10.785], [8.839, 8.141, 4.165], [1.125, 1.225, 2.612], [9.27, 0.096, 7.425], [3.941, 5.36, 1.534], [5.618, 9.06, 4.441], [6.454, 0.466, 5.091], [6.8, 6.342, 3.863], [10.321, 7.478, 2.004], [6.601, 10.781, 7.794], [6.572, 6.012, 1.351], [0.252, 3.22, 0.326], [3.708, 10.246, 2.648], [4.338, 1.862, 2.261], [2.392, 8.634, 8.96], [10.72, 6.244, 9.952]], "Ta": [[9.175, 3.845, 5.065], [3.377, 3.557, 2.197], [6.474, 7.907, 0.462], [4.844, 0.239, 1.205]], "W": [[1.28, 5.432, 5.717], [10.532, 1.001, 3.656], [5.284, 5.991, 2.926], [9.274, 0.91, 10.751], [1.314, 3.361, 9.918], [3.797, 2.685, 6.446]], "Zr": [[5.328, 10.012, 6.238], [8.517, 6.636, 2.396], [10.378, 7.914, 10.871], [8.281, 9.297, 8.261], [4.504, 8.582, 9.22], [1.943, 8.918, 6.857], [7.567, 4.053, 0.475], [9.719, 5.479, 8.446], [7.443, 9.759, 3.838], [8.063, 6.91, 5.857], [3.734, 8.583, 3.76], [6.36, 4.425, 8.132], [1.875, 10.566, 9.678], [4.384, 6.104, 6.503], [6.097, 2.088, 3.551], [10.942, 8.197, 3.884], [7.866, 1.209, 6.484], [1.724, 10.327, 1.978], [5.377, 1.249, 8.812], [0.2, 1.494, 7.398], [4.013, 5.124, 10.352]]}}, "run_times": ["melt and quench on the learned potential PET-MAD-S 1.6 (with VASP's single points, to correct its pressure), 6 runs (98 to 101 atoms): 4,093 to 5,142 s each on 4 vCPUs (Intel Xeon).", "r²SCAN+rVV10 relaxation in VASP, 6 runs (98 to 101 atoms): 367 to 2,716 s each on 16 vCPUs (AMD EPYC, Intel Xeon).", "r²SCAN response to a field in VASP, 4 runs (98 to 101 atoms): 2,318 to 3,591 s each on 16 vCPUs (AMD EPYC).", "r²SCAN+rVV10 force constants in VASP, 4 runs (98 to 101 atoms): 529 to 692 s each on 16 vCPUs (AMD EPYC, Intel Xeon).", "r²SCAN+rVV10 elastic constants in VASP, 6 runs (98 to 101 atoms): 1,073 to 1,314 s each on 16 vCPUs (AMD EPYC).", "HSE06 levels in VASP, 4 runs (98 to 101 atoms): 176 to 303 s each on 16 vCPUs (AMD EPYC, Intel Xeon).", "r²SCAN optical spectrum in VASP, 4 runs (98 to 101 atoms): 835 to 2,185 s each on 16 vCPUs (AMD EPYC, Intel Xeon)."]}